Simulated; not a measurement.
{"formula": "Rb2Cd2Si2O7", "space_group": "P-31m", "property": "electric field gradients and quadrupole couplings", "method": {"name": "r²SCAN", "program": "dft", "known_error": "In our tests on 74 crystals, 83 quadrupole couplings of various elements lay typically 10% from the measured ones, and within 25% four times in five, though small ones can be far off."}, "notes": ["The gradients are for atoms at rest. Vzz is the tensor's principal value of largest size. A coupling is the size of eQVzz/h, for the isotope's tabulated quadrupole moment Q (Stone, IAEA, INDC(NDS)-0833, 2021). A site's number counts its element's sites in the structure's order.", "The remaining notes are on the crystal's structure and ground state.", "The gap in r²SCAN is typically 20 to 30% too narrow, by our tests."], "values": {"sites": {"Rb": {"Vzz_1e21_V_per_m2": -8.82, "asymmetry": 0.0, "Vzz_axis": "along c", "isotope": "87Rb", "quadrupole_coupling_size_MHz": 28.5, "highest_NQR_line_MHz": 14.2}, "Cd": {"Vzz_1e21_V_per_m2": 0.26, "asymmetry": 0.0}, "Si": {"Vzz_1e21_V_per_m2": 4.09, "asymmetry": 0.0}, "O1": {"Vzz_1e21_V_per_m2": 9.32, "asymmetry": 0.0, "isotope": "17O", "quadrupole_coupling_size_MHz": 5.77, "highest_NQR_line_MHz": 1.73}, "O2": {"Vzz_1e21_V_per_m2": 6.02, "asymmetry": 0.56, "isotope": "17O", "quadrupole_coupling_size_MHz": 3.73, "highest_NQR_line_MHz": 1.06}}}, "structure": {"cell": {"a": 5.421, "c": 6.894}, "sites": [["Rb", "2c", "1/3", "2/3", 0], ["Cd", "2d", "1/3", "2/3", 0.5], ["Si", "2e", 0, 0, 0.2469], ["O", "1a", 0, 0, 0], ["O", "6k", 0.2911, 0, 0.3071]], "relaxed_in": "r²SCAN", "starting_structure": "a calculated one, made by putting other elements into a structure from the Materials Project or the Crystallography Open Database and relaxing it with the learned potential PET-OMat"}, "ground_state": {"method": "r²SCAN", "program": "dft", "energy_above_hull_meV_per_atom": 21, "magnetic_order": "none"}, "run_times": {"this_property": ["r²SCAN single point with electric field gradients (13 atoms, 294 k-points): 22 s on 4 vCPUs (Intel Xeon)."]}}